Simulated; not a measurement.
{"material": "amorphous SiTiO₄ on GaN", "family": "amorphous insulators on GaN and silicon carbide", "design": {"channel": "GaN", "host": "Si", "guest": "Ti", "share": 0.5, "nitrogen": 0}, "what": "one cell of amorphous SiTiO₄", "formula": "Ti18O72Si18", "method": "Quenched from the melt with the learned potential PET-MAD, which also gave the vibrations, and relaxed with its cell in r²SCAN (our DFT code). The gap with vibrations is from one snapshot, so its difference from the gap at rest is noisy. A gap is at Γ. It passes over one filled level for every 20 anions, and up to as many empty ones that are spread over fewer than ten atoms. The optical permittivity is from r²SCAN in VASP.", "check_against_measurements": {"summary": "Barriers for holes were compared with 18 photoemission values from three groups, mostly of simple oxides on GaN. A change of insulator within one group's values was 0.63 eV off, against 1.03 eV for predicting no change, but among the metal oxides alone it was hardly better than predicting no change. Barriers for electrons failed the same check (1.6 eV off, no better than no change), and oxynitrides, the interface's own dipole and the other properties are unchecked.", "properties": {"barrier for holes": {"bar": "missed, with an error in a change of 0.63 eV, where 0.5 was allowed and predicting no change gives 1.03", "least_change_taken_as_resolved": "0.65 eV"}}, "failed": {"barrier for electrons": "an error in a change of 1.63 eV, against a bar of 0.50 and 1.60 for predicting no change"}}, "known_limit": "Against 12 measured cases on GaN and SiC, ten of this method's conduction edges were within about 0.8 eV, as often high as low. MgO's was about 3 eV too low, and that of an oxide of Al and Ti 1.5 eV too high. So a change in the barrier for electrons between insulators was no better than predicting none.", "caveats": ["By our own rule, a cell is partly crystallised if its cations' strongest Bragg peak is over half a perfect crystal's. Glassy ones have 0.15 to 0.4 of it, and some lie between.", "The hybrid's gaps of these glasses can miss those of real films by about 2 eV either way. Silica's is 9.9 eV against a measured 8.9 (Afanas'ev and Stesmans, 2000), and MgO's barriers on GaN are 2.3 eV for holes and 0.1 for electrons, against a measured 1.2 and 2.8 (Supardan and colleagues, 2019)."], "quench_ps": 13.8, "partly_crystallised": false, "density_g_cm3": 2.361, "optical_permittivity_zz": 2.823, "gap_ev": {"r2scan": 3.884, "hse06": 4.99, "dielectric_dependent_pbe0": 6.995, "dielectric_dependent_pbe0_with_vibrations": 6.687}, "cations": {"Si": {"anions_around": 4.0, "median_bond_angstrom": 1.621}, "Ti": {"anions_around": 4.722, "median_bond_angstrom": 1.834}}, "largest_force_left_ev_angstrom": 0.03, "structure_from_learned_potential": {"lattice_angstrom": [[12.058, 0.0, 0.0], [0.0, 12.058, 0.0], [0.0, 0.0, 12.058]], "sites_fractional": [["O", 0.8569, 0.4936, 0.7084], ["O", 0.0804, 0.1945, 0.5534], ["Si", 0.9513, 0.2472, 0.2869], ["O", 0.1027, 0.9192, 0.2171], ["O", 0.4046, 0.2792, 0.1833], ["O", 0.0781, 0.5429, 0.1419], ["O", 0.4581, 0.0131, 0.7629], ["O", 0.9918, 0.7462, 0.2984], ["O", 0.6476, 0.4988, 0.0265], ["Ti", 0.0967, 0.9438, 0.7893], ["O", 0.9678, 0.0243, 0.8106], ["Ti", 0.9848, 0.8843, 0.3389], ["O", 0.8712, 0.5898, 0.0556], ["O", 0.2326, 0.0662, 0.1264], ["O", 0.4706, 0.2232, 0.8023], ["O", 0.149, 0.6577, 0.6197], ["O", 0.7123, 0.6358, 0.4273], ["O", 0.1189, 0.5441, 0.3832], ["Ti", 0.7622, 0.9578, 0.306], ["O", 0.5292, 0.5678, 0.5164], ["O", 0.127, 0.9952, 0.6462], ["O", 0.4056, 0.6579, 0.0661], ["Ti", 0.2578, 0.0929, 0.9863], ["Si", 0.3596, 0.3378, 0.0706], ["Ti", 0.3193, 0.0003, 0.7055], ["Si", 0.7061, 0.1647, 0.9798], ["O", 0.2204, 0.8349, 0.0482], ["O", 0.9176, 0.2055, 0.4092], ["Ti", 0.4405, 0.3692, 0.7781], ["O", 0.4067, 0.0785, 0.9611], ["Ti", 0.7369, 0.6163, 0.9961], ["Ti", 0.2927, 0.7175, 0.9823], ["Ti", 0.1827, 0.3155, 0.8779], ["Si", 0.7128, 0.1953, 0.226], ["Si", 0.1932, 0.2298, 0.6179], ["O", 0.257, 0.3992, 0.3157], ["O", 0.0517, 0.9631, 0.0017], ["O", 0.0149, 0.7627, 0.0863], ["O", 0.2834, 0.251, 0.9973], ["Si", 0.5003, 0.3394, 0.2628], ["O", 0.2535, 0.1485, 0.3412], ["O", 0.6686, 0.737, 0.054], ["Ti", 0.9607, 0.6413, 0.1626], ["Si", 0.0503, 0.9814, 0.5368], ["O", 0.7096, 0.1008, 0.3215], ["O", 0.9028, 0.7066, 0.715], ["O", 0.0137, 0.3648, 0.294], ["Si", 0.4934, 0.1023, 0.8584], ["Si", 0.1607, 0.5001, 0.0457], ["O", 0.3185, 0.5272, 0.4786], ["Si", 0.9473, 0.1806, 0.5371], ["O", 0.6208, 0.0934, 0.902], ["O", 0.494, 0.4696, 0.2315], ["Si", 0.097, 0.8677, 0.0903], ["O", 0.5654, 0.4364, 0.8308], ["O", 0.9141, 0.5554, 0.3039], ["O", 0.2864, 0.1347, 0.6438], ["O", 0.0985, 0.8061, 0.7523], ["Ti", 0.8444, 0.6873, 0.3812], ["Ti", 0.2648, 0.7308, 0.6944], ["O", 0.837, 0.2493, 0.2165], ["O", 0.1107, 0.1692, 0.93], ["O", 0.1951, 0.6072, 0.9736], ["O", 0.256, 0.3074, 0.5287], ["O", 0.0899, 0.0036, 0.4072], ["O", 0.4722, 0.3665, 0.0044], ["Ti", 0.8495, 0.4061, 0.5882], ["Si", 0.2503, 0.5257, 0.3642], ["O", 0.6789, 0.2947, 0.9585], ["O", 0.1033, 0.4117, 0.9594], ["O", 0.2764, 0.4418, 0.0909], ["O", 0.1511, 0.2862, 0.7324], ["O", 0.8951, 0.9716, 0.2447], ["Ti", 0.1529, 0.0709, 0.2632], ["O", 0.3737, 0.6351, 0.656], ["Si", 0.8038, 0.6182, 0.7286], ["Si", 0.5949, 0.3991, 0.9571], ["O", 0.428, 0.4215, 0.64], ["Si", 0.4114, 0.5376, 0.5727], ["O", 0.311, 0.6141, 0.2823], ["Si", 0.6611, 0.5699, 0.5318], ["O", 0.3113, 0.7478, 0.8394], ["O", 0.8373, 0.1394, 0.96], ["O", 0.7, 0.6332, 0.6438], ["O", 0.3059, 0.3961, 0.8422], ["Ti", 0.4422, 0.6098, 0.2036], ["O", 0.3093, 0.8667, 0.6384], ["O", 0.8317, 0.8536, 0.4012], ["Ti", 0.3078, 0.2822, 0.3908], ["O", 0.9331, 0.0475, 0.5553], ["O", 0.6639, 0.8858, 0.2214], ["O", 0.9297, 0.6576, 0.5034], ["O", 0.8722, 0.2571, 0.6163], ["O", 0.235, 0.9997, 0.841], ["O", 0.6824, 0.136, 0.1089], ["O", 0.6242, 0.294, 0.2446], ["Si", 0.0034, 0.477, 0.3685], ["O", 0.4576, 0.3055, 0.3858], ["O", 0.0222, 0.8512, 0.5184], ["Si", 0.6685, 0.7553, 0.1875], ["O", 0.5575, 0.6983, 0.2401], ["O", 0.0412, 0.1629, 0.2298], ["O", 0.7879, 0.7072, 0.2286], ["Ti", 0.9791, 0.087, 0.942], ["O", 0.956, 0.436, 0.4882], ["O", 0.7527, 0.6294, 0.8511], ["Ti", 0.0137, 0.7216, 0.6116], ["O", 0.715, 0.4445, 0.5339]]}, "structure_after_r2scan": {"lattice_angstrom": [[11.666, 0.213, -0.101], [0.213, 12.381, 0.094], [-0.101, 0.094, 12.273]], "sites_fractional": [["O", 0.8599, 0.4927, 0.7022], ["O", 0.0827, 0.1976, 0.5564], ["Si", 0.9555, 0.2499, 0.286], ["O", 0.115, 0.915, 0.2231], ["O", 0.4016, 0.2791, 0.188], ["O", 0.0664, 0.5434, 0.1406], ["O", 0.4742, 0.0172, 0.7702], ["O", 0.9966, 0.7451, 0.302], ["O", 0.6436, 0.5036, 0.0273], ["Ti", 0.1017, 0.9457, 0.7742], ["O", 0.9717, 0.0187, 0.8158], ["Ti", 0.989, 0.8814, 0.3339], ["O", 0.8649, 0.602, 0.0506], ["O", 0.2408, 0.0668, 0.129], ["O", 0.4623, 0.2276, 0.803], ["O", 0.151, 0.6638, 0.6195], ["O", 0.7055, 0.6488, 0.4224], ["O", 0.1153, 0.542, 0.3751], ["Ti", 0.7573, 0.9505, 0.29], ["O", 0.5237, 0.5709, 0.5107], ["O", 0.1253, 0.9944, 0.6358], ["O", 0.3998, 0.6399, 0.0684], ["Ti", 0.2586, 0.097, 0.9908], ["Si", 0.355, 0.3377, 0.0761], ["Ti", 0.3327, 0.997, 0.7136], ["Si", 0.7106, 0.1726, 0.9842], ["O", 0.2205, 0.8263, 0.0499], ["O", 0.9204, 0.2137, 0.4067], ["Ti", 0.4363, 0.3727, 0.7796], ["O", 0.4103, 0.0848, 0.9595], ["Ti", 0.7278, 0.6187, 0.9862], ["Ti", 0.2848, 0.7053, 0.9852], ["Ti", 0.1815, 0.3183, 0.8801], ["Si", 0.717, 0.1879, 0.2234], ["Si", 0.1992, 0.2245, 0.6226], ["O", 0.2615, 0.395, 0.3275], ["O", 0.0503, 0.9701, 0.0214], ["O", 0.0109, 0.7695, 0.0946], ["O", 0.2818, 0.2542, 0.0007], ["Si", 0.5005, 0.3333, 0.2668], ["O", 0.2614, 0.1434, 0.3472], ["O", 0.6599, 0.7376, 0.0465], ["Ti", 0.9514, 0.6499, 0.1626], ["Si", 0.0451, 0.9817, 0.5285], ["O", 0.7144, 0.0924, 0.315], ["O", 0.9036, 0.7003, 0.7138], ["O", 0.0074, 0.3687, 0.289], ["Si", 0.497, 0.1107, 0.8592], ["Si", 0.1477, 0.4981, 0.0453], ["O", 0.3088, 0.527, 0.487], ["Si", 0.9467, 0.1852, 0.5332], ["O", 0.6289, 0.1078, 0.9016], ["O", 0.4966, 0.4614, 0.2386], ["Si", 0.0985, 0.8675, 0.0989], ["O", 0.5601, 0.4341, 0.8395], ["O", 0.906, 0.5618, 0.3035], ["O", 0.2908, 0.124, 0.6456], ["O", 0.099, 0.8087, 0.7466], ["Ti", 0.8437, 0.6928, 0.38], ["Ti", 0.2669, 0.7332, 0.7009], ["O", 0.8409, 0.2425, 0.2118], ["O", 0.1139, 0.1669, 0.9304], ["O", 0.1816, 0.6029, 0.9739], ["O", 0.2675, 0.2986, 0.537], ["O", 0.0888, 0.0023, 0.4033], ["O", 0.4699, 0.3695, 0.0148], ["Ti", 0.8526, 0.4092, 0.5829], ["Si", 0.2513, 0.5203, 0.3679], ["O", 0.6828, 0.301, 0.9714], ["O", 0.0938, 0.4108, 0.9597], ["O", 0.2661, 0.4386, 0.0959], ["O", 0.1605, 0.2783, 0.7365], ["O", 0.8952, 0.9595, 0.2317], ["Ti", 0.1635, 0.0684, 0.2668], ["O", 0.3771, 0.6373, 0.6573], ["Si", 0.8036, 0.6141, 0.7235], ["Si", 0.5923, 0.4025, 0.9657], ["O", 0.4312, 0.4282, 0.6438], ["Si", 0.4095, 0.5409, 0.5753], ["O", 0.3143, 0.6048, 0.2877], ["Si", 0.6601, 0.578, 0.5233], ["O", 0.3107, 0.7353, 0.8453], ["O", 0.8456, 0.1479, 0.9628], ["O", 0.6987, 0.6345, 0.6357], ["O", 0.3004, 0.4027, 0.8477], ["Ti", 0.4441, 0.5993, 0.2055], ["O", 0.3178, 0.8655, 0.6539], ["O", 0.8276, 0.8562, 0.3923], ["Ti", 0.3116, 0.2749, 0.3991], ["O", 0.9291, 0.0559, 0.5478], ["O", 0.6505, 0.8829, 0.2093], ["O", 0.9282, 0.6639, 0.5021], ["O", 0.8683, 0.262, 0.6084], ["O", 0.2385, 0.9972, 0.8383], ["O", 0.6854, 0.1334, 0.1076], ["O", 0.6268, 0.2857, 0.2444], ["Si", 0.9985, 0.4773, 0.3626], ["O", 0.4647, 0.2961, 0.3887], ["O", 0.0162, 0.8556, 0.5152], ["Si", 0.6628, 0.7557, 0.1775], ["O", 0.5579, 0.6918, 0.2327], ["O", 0.0514, 0.1662, 0.2354], ["O", 0.7908, 0.7159, 0.2215], ["Ti", 0.9848, 0.0835, 0.9433], ["O", 0.9591, 0.438, 0.4831], ["O", 0.7469, 0.6232, 0.8421], ["Ti", 0.0121, 0.7271, 0.6109], ["O", 0.7183, 0.4555, 0.5219]]}, "run_times": ["r²SCAN and HSE06 on the channel's crystal in our DFT code (4 atoms): 11 s on 16 vCPUs (Intel Xeon).", "melt, quench and vibrations of the glass with PET-MAD, 6 runs (108 atoms): 1,523 to 1,794 s each on 4 vCPUs (AMD EPYC).", "r²SCAN relaxation of the glass in our DFT code, 6 runs (108 atoms): 120 to 545 s each on 16 vCPUs (AMD EPYC, Intel Xeon).", "levels of the glass in our DFT code, once with HSE06 and twice with dielectric-dependent PBE0, 6 runs (108 atoms): 301 to 599 s each on 16 vCPUs (AMD EPYC, Intel Xeon).", "melt and quench of the insulator on the channel with PET-MAD, 10 runs (291 atoms): 601 to 1,738 s each on 16 vCPUs (AMD EPYC, Intel Xeon).", "r²SCAN relaxation of the stack in our DFT code, 10 runs (381 atoms): 398 to 721 s each on 16 vCPUs (AMD EPYC, Intel Xeon)."]}